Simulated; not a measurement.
{"formula": "BaAl2Si2", "space_group": "Pnma", "property": "electric field gradients and quadrupole couplings", "method": {"name": "r²SCAN", "program": "dft", "known_error": "In our tests on 74 crystals, 83 quadrupole couplings of various elements lay typically 10% from the measured ones, and within 25% four times in five, though small ones can be far off."}, "notes": ["The gradients are for atoms at rest. Vzz is the tensor's principal value of largest size. A coupling is the size of eQVzz/h, for the isotope's tabulated quadrupole moment Q (Stone, IAEA, INDC(NDS)-0833, 2021). A site's number counts its element's sites in the structure's order."], "caution": "Some of these results are doubtful; see the notes after them.", "structure": {"cell": {"a": 10.155, "b": 4.235, "c": 10.898}, "sites": [["Ba", "4c", 0.2477, 0.25, 0.1751], ["Al", "4c", 0.0408, 0.25, 0.8824], ["Al", "4c", 0.1005, 0.25, 0.4528], ["Si", "4c", 0.3539, 0.25, 0.4589], ["Si", "4c", 0.477, 0.25, 0.844]], "relaxed_in": "r²SCAN", "starting_structure": "a measured one from the Crystallography Open Database"}, "values": {"sites": {"Ba": {"Vzz_1e21_V_per_m2": -3.4, "asymmetry": 0.69, "isotope": "137Ba", "quadrupole_coupling_size_MHz": 19.4, "highest_NQR_line_MHz": 10.4}, "Al1": {"Vzz_1e21_V_per_m2": -0.93, "asymmetry": 0.67, "Vzz_axis": "along b", "isotope": "27Al", "quadrupole_coupling_size_MHz": 3.31, "highest_NQR_line_MHz": 0.926}, "Al2": {"Vzz_1e21_V_per_m2": -0.58, "asymmetry": 0.48, "Vzz_axis": "at 47° to its shortest bond (to Si)", "isotope": "27Al", "quadrupole_coupling_size_MHz": 2.04, "highest_NQR_line_MHz": 0.589}, "Si1": {"Vzz_1e21_V_per_m2": 0.89, "asymmetry": 0.49}, "Si2": {"Vzz_1e21_V_per_m2": -0.36, "asymmetry": 0.57}}}, "ground_state": {"method": "r²SCAN", "program": "dft", "energy_above_hull_meV_per_atom": 0, "magnetic_order": "none"}, "notes_on_the_results": {"notes": ["By Löwdin's projections, Al1's p orbital along the axis of Vzz holds 0.67 electrons, and the two across it 0.65 each on average; Al2's p orbital along the axis of Vzz holds 0.69 electrons, and the two across it 0.64 each on average. These counts move charge from anions to cations, so they compare only between sites with like neighbours, and to about 0.03 electron. So small an imbalance says little about the gradient.", "At Ba, Si1 and Si2, a coarser mesh of k-points may change the gradient by up to a quarter, or by 0.04 × 10²¹ V/m² where it is small."]}, "run_times": {"this_property": ["r²SCAN single point with electric field gradients, 2 runs (20 atoms): 8 s (384 k-points) and 10 s (216 k-points) on 16 vCPUs (AMD EPYC).", "r²SCAN single point (20 atoms, 216 k-points): 22 s on 16 vCPUs (AMD EPYC).", "Together these used 11 vCPU-minutes."]}}